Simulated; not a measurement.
{"formula": "Ti2Mn2C3", "space_group": "C2/m", "property": "magnetic ground state among collinear orders", "method": {"name": "r²SCAN", "program": "dft", "known_error": "On metals of V to Ni other than oxides and halides in our tests, it told rightly whether a magnet has a net moment or is an antiferromagnet in 82 of 96, made strong magnets' net moments 14% too large on average, and gave moments to 13 of 22 that have no magnetic order. Its competing phases and elements may have used any of our builds. Put on one zero, their energies agreed within 0.13 meV per atom in nine of ten, but about one magnetic run in fifty ended in another state."}, "notes": ["The moments are spins alone, and a site's is that within a sphere whose radius is about 0.4 of its atom's shortest bond.", "A label such as C2 counts that element's sites, in the structure's order.", "Plain r²SCAN's moments in the antiferromagnetic metals that we tested were about right where the measured ones are large, but 1 to 2 μB too high where those are about 2 μB or less. Plain r²SCAN also gives moments, small or large, to many metals that have no magnetic order."], "caution": "Some of these results are doubtful; see the notes after them.", "values": {"magnetic_order": "antiferromagnetic", "kind_of_order_is_decided_in_this_method": true, "net_moment_μB_per_formula_unit": 0.0, "site_moments_μB": {"Mn": [2.49, -2.49], "C2": [0.03, -0.03]}, "list_of_orders": [{"order": "spins opposed in all of the Mn–Mn pairs at 2.64 Å, none at 3.77 Å and all at 3.94 Å", "energy_meV_per_magnetic_atom": -62}, {"order": "the ground state's order (spins opposed in half of the Mn–Mn pairs at 2.64 Å, all at 3.77 Å and all at 3.94 Å)", "energy_meV_per_magnetic_atom": -48}, {"order": "spins opposed in all of the Mn–Mn pairs at 2.64 Å, all at 3.77 Å and all at 3.94 Å (2.0 μB on Mn)", "energy_meV_per_magnetic_atom": -41}, {"order": "spins opposed in half of the Mn–Mn pairs at 2.64 Å, none at 3.77 Å and all at 3.94 Å", "energy_meV_per_magnetic_atom": -28}, {"order": "parallel spins", "energy_meV_per_magnetic_atom": 0}]}, "structure": {"cell": {"a": 10.034, "b": 3.005, "c": 5.054, "beta": 103.86}, "sites": [["Ti", "4i", 0.3787, 0, 0.1326], ["Mn", "4i", 0.1377, 0, 0.3551], ["C", "2a", 0, 0, 0], ["C", "4i", 0.2476, 0, 0.7423]], "relaxed_in": "r²SCAN", "starting_structure": "a calculated one from the Alexandria database"}, "ground_state": {"method": "r²SCAN", "program": "dft", "energy_above_hull_meV_per_atom": 54}, "notes_on_the_results": {"notes": ["By their coarse meshes of k-points, the list's energies can be several meV off.", "Spins are opposed in half of the Mn–Mn pairs at 2.81 Å and in all at 3.00 Å.", "This is the lowest state found from 18 collinear starts. The list's distances and energies, per Mn, are from rougher runs with fewer k-points, on the structure relaxed from parallel spins. With the two compared states relaxed and with the full k-points, this state lies 144 meV per Mn below parallel spins. The order that is lowest in the list ends 75 meV per Mn above this one. The list leaves out further states, from −25 up.", "In its magnetic order, a distortion strains the crystal by up to 0.6% and shifts atoms by up to 0.04 Å, which is averaged out in the structure that is given."]}}